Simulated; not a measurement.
{"formula": "HfVSe4", "space_group": "P2/m", "property": "one free layer's structure and bands, and the energy to peel it off the crystal", "method": {"name": "r²SCAN+rVV10", "program": "dft", "known_error": "Layers with moments or a Hubbard U are all but untested against measurement, and in our tests of r²SCAN+rVV10 on others its exfoliation energies lay within the wide scatter of measurements for three crystals and 35% under the one measurement for a fourth, and of gapless layers only graphene has been compared, whose work function it put 0.3 eV too low."}, "notes": ["The layer's values leave out spin–orbit coupling.", "The free layer keeps the order of spins that it has within the crystal, and no other was tried.", "r²SCAN can give a metal moments that the real one lacks, so the layer's may be false, and so may the bands that it has with them.", "The shortest contact between the crystal's layers is Se–Se.", "The layer was relaxed with about 14 Å of vacuum between its images, keeping its symmetry, and wasn't tested for distortions or unstable vibrations. Its cell is converged to about 0.3% by its stress, with any steps made between relaxations in fixed cells.", "The space group and the ground state are the bulk crystal's, as are the sizes of the errors in the later notes, though their warnings about the method hold for the layer too.", "The remaining notes are on the crystal's structure and ground state.", "Without a U, r²SCAN+rVV10 can turn an insulating sulfide or selenide with moments into a metal, as r²SCAN did GaV₄S₈ in our tests, though most such metals had no gap in HSE06 either.", "r²SCAN+rVV10 can give a metal moments that are too large, or that the real one lacks, and can choose the wrong order."], "caution": "Some of these results are doubtful; see the notes after them.", "structure": {"free_layer": {"layer_group_in_its_standard_setting": "p2/m11", "cell": {"a": 3.586, "b": 6.21, "gamma": 90.0}, "columns": ["element", "x", "y", "height_Å", "moment_within_its_sphere_μB"], "atoms": [["Hf", 0.0, 0.0, 0.0, 0.03], ["V", 0.5, 0.5, 0.0, 1.38], ["Se", 0.5, 0.8246, -1.593, -0.06], ["Se", 0.0, 0.3478, -1.52, -0.11], ["Se", 0.0, 0.6522, 1.52, -0.11], ["Se", 0.5, 0.1754, 1.593, -0.06]], "relaxed_in": "r²SCAN+rVV10"}, "bulk_crystal": {"cell": {"a": 6.21, "b": 3.586, "c": 6.653, "beta": 107.66}, "sites": [["Hf", "1a", 0, 0, 0], ["V", "1e", 0.5, 0.5, 0], ["Se", "2m", 0.2697, 0, 0.7601], ["Se", "2n", 0.2571, 0.5, 0.251]], "relaxed_in": "r²SCAN+rVV10", "starting_structure": "a calculated one from the Alexandria database"}}, "values": {"exfoliation_energy_meV_per_Å2": 18.8, "exfoliation_energy_meV_per_atom": 70, "exfoliation_energy_from_a_better_stacking_meV_per_Å2": 21.5, "layer_band_gap_eV": 0.0, "layer_states_at_fermi_level_per_eV_per_atom": 0.22, "layer_work_function_eV": 5.78, "layer_magnetic_order": "ferromagnetic", "layer_net_moment_μB_per_formula_unit": 1.17, "layer_thickness_between_outermost_nuclei_Å": 3.19, "layer_strain_when_freed_percent": 0.0, "layer_spacing_in_the_crystal_Å": 6.34, "shortest_contact_between_layers_Å": 3.74}, "ground_state": {"method": "r²SCAN+rVV10", "program": "dft", "energy_above_hull_meV_per_atom": 62, "magnetic_order": "ferromagnetic", "kind_of_order_is_decided_in_this_method": false}, "notes_on_the_results": {"notes": ["By an estimate from runs of rigid layers, the crystal would gain 2.7 meV/Å² by sliding its layers to another stacking.", "The remaining notes are on the crystal's structure and ground state.", "The magnetic order is undecided, since the lowest states are too close to rank with confidence."]}, "run_times": {"this_property": ["r²SCAN+rVV10 single point, 11 runs (6 atoms, spin-polarised): from 13 s (144 k-points, cell with vacuum) to 2.1 min (1,584 k-points) on 16 vCPUs, summing to 9.2 min.", "r²SCAN+rVV10 relaxation in a fixed cell, 3 runs (6 atoms, 144 k-points, spin-polarised, cell with vacuum, 4 steps): 21 to 32 s each on 16 vCPUs, summing to 77 s.", "r²SCAN+rVV10 single point with band energies (6 atoms, 144 k-points, bands at 168 k-points, spin-polarised, cell with vacuum): 16 s on 16 vCPUs (AMD EPYC).", "Together these used 2.9 vCPU-hours."]}}